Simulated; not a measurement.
{"formula": "La2Ir3CuSi4", "space_group": "P-4m2", "property": "relaxed structure and formation energy", "method": {"name": "r²SCAN", "program": "dft", "known_error": "On alloys and other crystals with few anions or none in our tests, it missed measured formation enthalpies by 0.05 eV per atom and volumes by 1.5% on average. Its competing phases and elements may have used any of our builds. Put on one zero, their energies agreed within 0.13 meV per atom in nine of ten, but about one magnetic run in fifty ended in another state."}, "notes": ["A learned potential took the relaxation's first steps, and DFT finished it. No distortion of lower symmetry was looked for, except any that an order of spins or orbitals brings, so the crystal may be unstable against one.", "The values with spin–orbit coupling rest on a further run, with no atom moved. All the others leave it out.", "The hull is built from a list of measured and predicted phases of these elements, in the same method. Most of those were relaxed by a learned potential and then loosely by DFT, which in a few left the potential's cell as it was.", "In our tests the cohesive energies of 22 transition metals missed by 0.4 eV per atom on average, and a compound carries its elements' errors in proportion.", "The states at the Fermi level are averaged over about 0.1 eV.", "A label such as Ir1 counts that element's sites, in the structure's order.", "The formation energy is relative to double hcp La, fcc Ir, fcc Cu and diamond Si.", "Our list of phases has no other structure of this formula, so none was compared."], "values": {"formation_energy_eV_per_atom": -0.932, "energy_above_hull_meV_per_atom": 65, "cohesive_energy_eV_per_atom": 6.11, "band_gap_eV": 0.0, "states_at_fermi_level_per_eV_per_atom": 0.52, "unenhanced_sommerfeld_coefficient_mJ_per_K2_per_mol_of_atoms": 1.24, "density_g_per_cm3": 9.7, "volume_Å3_per_atom": 17.63, "magnetic_order": "none", "formation_energy_with_spin_orbit_eV_per_atom": -0.929, "band_gap_with_spin_orbit_eV": 0.0, "states_at_fermi_level_with_spin_orbit_per_eV_per_atom": 0.5, "dimensions_of_bonding": 3, "is_polar": false, "nearest_neighbours_Å": {"Ir–Si": 2.43, "Cu–Si": 2.47, "La–Ir": 3.22}, "neighbours": {"La": "6 Ir (4 at 3.22 and 2 at 3.27 Å), 8 Si (4 at 3.22 and 4 at 3.23 Å) and 2 Cu at 3.27 Å [1 more Si at 3.77 Å]", "Ir1": "4 Si at 2.47 Å, 4 Cu at 2.99 Å and 4 La at 3.27 Å", "Ir2": "5 Si (1 at 2.43 and 4 at 2.45 Å) and 4 La at 3.22 Å", "Cu": "4 Si at 2.47 Å, 4 Ir at 2.99 Å and 4 La at 3.27 Å", "Si1 and Si2": "4 Ir at 2.45 Å, 4 Si at 2.99 Å and 4 La at 3.22 Å", "Si3": "3 Ir (1 at 2.43 and 2 at 2.47 Å), 2 Cu at 2.47 Å and 4 La at 3.23 Å [1 more La at 3.77 Å]"}, "shortest_distances_of_other_pairs_Å": {"Ir–Ir": 3.87}, "lowest_mixture_of_other_formulas": [{"formula": "LaIr2Si2", "space_group": "I4/mmm", "share_of_atoms": 0.75, "formation_energy_eV_per_atom": -1.125, "structure_is_from": "the Materials Project"}, {"formula": "LaCu2Si2", "space_group": "I4/mmm", "share_of_atoms": 0.25, "formation_energy_eV_per_atom": -0.615, "structure_is_from": "the Materials Project"}], "energy_above_that_mixture_meV_per_atom": 65}, "structure": {"cell": {"a": 4.227, "c": 9.867}, "sites": [["La", "2g", 0, 0.5, 0.2534], ["Ir", "1a", 0, 0, 0], ["Ir", "2g", 0, 0.5, 0.6247], ["Cu", "1b", 0.5, 0.5, 0], ["Si", "1c", 0.5, 0.5, 0.5], ["Si", "1d", 0, 0, 0.5], ["Si", "2g", 0, 0.5, 0.8714]], "relaxed_in": "r²SCAN", "before_relaxation": {"source": "a calculated one from the Alexandria database", "space_group": "P-4m2", "cell": {"a": 4.245, "c": 9.913}, "sites": [["La", "2g", 0, 0.5, 0.2548], ["Ir", "1a", 0, 0, 0], ["Ir", "2g", 0, 0.5, 0.6251], ["Cu", "1b", 0.5, 0.5, 0], ["Si", "1c", 0.5, 0.5, 0.5], ["Si", "1d", 0, 0, 0.5], ["Si", "2g", 0, 0.5, 0.871]]}}, "notes_on_the_results": {"notes": ["No lower state came from starting with parallel spins."]}, "run_times": {"relaxation_and_ground_state": ["The learned potential PET-MAD, first guess at the structure, which DFT may not use (10 atoms): 12 s on 4 vCPUs (AMD EPYC).", "r²SCAN single point, 5 runs (10 atoms): from 14 s (196 k-points, light settings) to 28 s (486 k-points) on 4 vCPUs (AMD EPYC), summing to 1.7 min.", "r²SCAN relaxation (10 atoms, 256 k-points, 5 steps): 11 s on 16 vCPUs (AMD EPYC).", "r²SCAN single point with band energies (10 atoms, 256 k-points, bands at 126 k-points): 11 s on 16 vCPUs (AMD EPYC).", "r²SCAN single point with density of states (10 atoms, 147 k-points, 1,176-point k-mesh for the density of states): 23 s on 4 vCPUs (AMD EPYC).", "r²SCAN+SOC single point with density of states (10 atoms, 147 k-points, 1,176-point k-mesh for the density of states): 28 s on 16 vCPUs (AMD EPYC).", "Together these used 22 vCPU-minutes."]}}